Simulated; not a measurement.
{"formula": "Cs2UO4", "space_group": "I4/mmm", "property": "Bader charges", "method": {"name": "r²SCAN, with Bader's analysis of the density", "program": "our DFT code", "known_error": "In our tests on over 100 crystals, our DFT code's and VASP's mean charges of an element differed by 0.01 e in the median, and by about 0.3 e at most, in perchlorates, where our DFT code's match a calculation with all the electrons."}, "notes": ["Sites are numbered by element in the order of the structure's list, and are given only where an element's atoms differ by 0.05 e or more.", "A Bader charge is not an oxidation state: in a salt it's usually smaller, and in an alloy it also counts how the atoms share the space.", "Our own script averages the atoms' charges, and gives any maximum of the density on a bond between two like atoms of a non-metal or metalloid to those atoms.", "The values leave out spin–orbit coupling.", "The remaining notes are on the crystal's structure and ground state.", "Where empty 5f levels set the gap, that in r²SCAN can be far narrower than a hybrid functional's, and we haven't tested it against measurement.", "With spin–orbit coupling a gap in r²SCAN is usually too narrow, so it needn't be nearer the real one than the gap without."], "values": {"mean_charges_e": {"Cs": 0.85, "U": 2.96, "O": -1.17}, "charges_of_unlike_sites_e": {"O1": -1.21, "O2": -1.13}, "mean_basin_volumes_Å3": {"Cs": 34.4, "U": 14.3, "O": 15.5}}, "structure": {"cell": {"a": 4.404, "c": 14.974}, "sites": [["Cs", "4e", 0, 0, 0.3445], ["U", "2a", 0, 0, 0], ["O", "4c", 0, 0.5, 0], ["O", "4e", 0, 0, 0.1284]], "relaxed_in": "r²SCAN", "starting_structure": "a calculated one from the Materials Project"}, "ground_state": {"method": "r²SCAN", "program": "our DFT code", "energy_above_hull_meV_per_atom": 0, "magnetic_order": "none"}, "run_times": {"this_property": ["Our DFT code, r²SCAN single point with Bader charges (7 atoms, 288 k-points): 11 s on 4 vCPUs (AMD EPYC)."]}}